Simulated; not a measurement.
{"material": "amorphous SiO₂/largely crystalline HfO₂ with an oxide layer of 75% Zr and 25% Ga", "family": "dipole layers between amorphous silica and largely crystalline hafnia", "design": {"dopant": "Ga", "codopant": "Zr", "share": 75}, "added_cations_1e14_per_cm2": {"Ga": 1.81, "Zr": 5.44}, "method": "Learned potentials made this structure. NEP89 quenched the two films, and PET-MAD relaxed them, and then, with every mass set to 25 u, melted the middle of the stack at 5000 K, held it at 3200 K for 4.5 ps, cooled it to 1400 K in 9 ps and then to 100 K, and relaxed it. r²SCAN at 500 eV (PAW, Γ point, dipole correction) then relaxed it for up to 12 steps, towards 0.12 eV/Å. Atoms tagged 0 stayed where the potentials put them, and those tagged 2 moved as one body. The undoped stacks' and crystalline oxides' values were calculated beforehand in the DFT code, with the same PAW files. A threshold shift is the vacuum step of a blank, which is the same stack with a layer of HfO₂, less this stack's.", "check_against_measurements": "This method missed its check: for six elements, differences between mean shifts were 0.32 V off, where 0.25 was allowed and predicting no change gives 0.44. That supports a large change's direction, and not its size. The other quantities are unchecked. No measured shift was compared for Ga. No measured shift was compared for Zr.", "limits": "There is no silicon channel, gate metal or fixed charge, and the layer was put at the interface by hand. The potentials have no explicit long-range electrostatics. PET-MAD's energies favour large dipoles more than r²SCAN's do, so it probably exaggerates differences between layers. The slab's free faces can set its gap. The melt's height is fixed by an assumed volume for each oxide, which the added thickness mostly repeats.", "note": "This is one small glass. Its step scatters from glass to glass by 0.6 to 1.2 V, depending on the layer, so only the mean of many is a prediction. A state's shares are as the DFT code divides it among the atoms, and another division would give other shares.", "zero_of_the_shifts": "The blank only adds HfO₂ to HfO₂, which should shift nothing, yet its vacuum step lies 0.26 ± 0.05 V from that of the stack with no layer, for an unknown cause. So the zero of these shifts is unsure by about that much, and those from the blank were mostly more negative than the measured ones. This layer's mean shift is negative from the blank and positive from the stack with no layer, so the calculation doesn't show which way it moves a threshold.", "threshold_shift_of_all_cells_V": {"mean": -0.152, "standard_error": 0.068, "cells": 128, "mean_from_the_stack_with_no_layer": 0.113}, "r2SCAN": {"vacuum_step_hafnia_less_silica_eV": -3.406, "slab_gap_eV": 0.232, "highest_filled_state_shares": {"O": 0.94, "Si": 0.06, "Hf": 0.0, "Zr": 0.0, "Ga": 0.0}, "lowest_empty_state_shares": {"O": 0.41, "Si": 0.0, "Hf": 0.58, "Zr": 0.0, "Ga": 0.01}, "threshold_shift_V": 2.632, "largest_force_left_eV_per_angstrom": 1.862, "dopants": {"Ga": {"effective_coordination_number": 4.06, "oxygen_bond_angstrom": 1.872, "share_of_its_oxygens_on_Si": 0.12, "share_of_its_oxygens_on_Hf": 0.88}, "Zr": {"effective_coordination_number": 5.02, "oxygen_bond_angstrom": 2.069, "share_of_its_oxygens_on_Si": 0.48, "share_of_its_oxygens_on_Hf": 0.52}}, "Si_O_Si_bridges": 40, "oxygens_on_one_Si": 15, "O_O_bonds": 0}, "structure_from_the_learned_potentials": {"cell_angstrom": [10.5, 10.5, 29.0], "elements": "O O O O O O Si O O O O Si O Si O O O O O O Si Si O O O Si O O Si Si O O Si O O O Si Si O O O Si O Si O Si O O O O O Si Si Si O O Si Si O Si O Si O Si O O O Si O O O Si O O O Hf O O O Hf Hf Hf O O O Hf Hf O O O O O O O O O O O Hf O O Hf O Hf O Hf O O Hf Hf O O Hf O O Hf Hf Hf O O O O O Hf Hf Hf O O O O O O Hf O O O Hf Hf O O Hf Hf O O O O Zr Ga O O Zr O Zr O O O O O O O Ga O Zr O O Zr Zr", "tags": "10001101011011010100010001101011110100110100101110011000110110110010001012112222121121221212222111111221211221212112211222212111121221121112221211111111111111111111111", "positions_angstrom": [[4.132, 2.233, 16.959], [0.661, 9.747, 8.157], [6.392, 0.08, 5.892], [7.056, 6.276, 7.782], [9.328, 1.116, 11.86], [6.637, 4.336, 9.626], [3.548, 4.322, 8.404], [0.202, 10.353, 13.705], [1.014, 5.761, 5.534], [4.137, 9.649, 12.948], [6.858, 7.368, 13.313], [2.032, 4.522, 5.833], [4.731, 6.516, 11.742], [6.393, 9.375, 9.949], [0.21, 8.219, 6.039], [8.687, 2.043, 9.438], [8.786, 9.761, 6.882], [3.681, 5.353, 9.627], [6.623, 9.384, 8.306], [3.448, 2.837, 9.051], [7.683, 5.137, 8.713], [3.646, 10.146, 11.437], [4.848, 4.446, 7.434], [6.923, 8.059, 5.956], [3.56, 4.6, 5.181], [10.054, 6.787, 9.403], [4.925, 3.897, 11.544], [0.083, 6.417, 7.945], [2.055, 9.369, 9.127], [8.781, 2.547, 7.906], [6.722, 7.894, 10.66], [2.142, 5.557, 14.634], [0.04, 9.222, 14.81], [2.622, 8.017, 8.542], [0.452, 0.403, 5.779], [3.72, 4.91, 16.508], [10.4, 6.648, 6.335], [6.131, 1.59, 6.459], [0.079, 7.838, 10.364], [0.586, 6.426, 16.648], [1.228, 3.154, 5.384], [3.75, 5.797, 15.098], [7.602, 1.926, 7.019], [0.953, 1.858, 6.345], [5.061, 5.066, 14.48], [5.069, 4.354, 5.828], [8.77, 5.866, 9.71], [4.94, 9.794, 10.482], [7.213, 2.573, 11.528], [2.431, 1.623, 6.954], [10.278, 2.245, 7.399], [10.119, 1.32, 13.243], [8.146, 1.408, 10.821], [3.51, 1.493, 8.147], [5.62, 2.829, 5.507], [5.017, 1.381, 7.613], [6.325, 6.863, 11.868], [6.51, 3.974, 11.202], [8.871, 6.285, 5.849], [3.925, 5.199, 11.21], [2.29, 9.446, 10.824], [7.275, 6.494, 6.19], [7.088, 5.332, 11.967], [0.757, 6.341, 15.026], [2.263, 4.556, 7.445], [8.531, 4.134, 7.774], [7.394, 0.016, 10.544], [10.399, 9.663, 6.711], [6.222, 5.468, 5.435], [3.064, 0.186, 8.956], [1.147, 7.963, 14.661], [7.186, 9.444, 6.771], [9.367, 1.704, 17.992], [3.97, 10.307, 23.807], [7.49, 9.176, 19.931], [0.329, 0.219, 18.2], [9.207, 2.66, 21.805], [7.467, 7.867, 23.761], [7.472, 10.31, 23.809], [5.718, 3.908, 23.389], [5.808, 3.248, 19.796], [7.469, 1.25, 22.284], [9.118, 8.492, 14.865], [7.71, 1.559, 20.111], [3.968, 2.614, 23.756], [2.319, 3.23, 16.456], [3.973, 6.494, 22.283], [9.22, 0.13, 21.995], [7.539, 4.406, 15.647], [3.967, 5.057, 23.815], [3.944, 9.46, 19.94], [2.213, 2.654, 21.804], [0.473, 5.054, 23.819], [9.215, 7.908, 21.804], [5.722, 0.131, 21.992], [7.543, 4.284, 19.823], [0.322, 4.107, 19.984], [5.604, 1.787, 14.439], [2.075, 2.917, 19.728], [5.907, 6.76, 18.614], [2.81, 7.272, 17.99], [5.722, 9.159, 23.381], [5.715, 2.658, 21.801], [4.062, 5.608, 18.491], [7.468, 5.059, 23.819], [9.213, 2.96, 19.68], [3.838, 7.374, 15.424], [0.463, 2.612, 23.76], [9.217, 3.909, 23.394], [5.626, 8.45, 19.679], [5.721, 5.378, 21.999], [3.514, 1.51, 20.071], [7.47, 6.497, 22.289], [7.588, 6.939, 16.359], [3.689, 10.139, 16.132], [2.223, 9.156, 23.382], [0.473, 6.491, 22.287], [7.325, 0.593, 18.305], [1.858, 1.76, 17.944], [2.229, 7.903, 21.797], [7.462, 2.616, 23.762], [3.977, 7.865, 23.755], [9.221, 5.382, 22.007], [2.27, 8.266, 19.734], [3.969, 1.245, 22.282], [0.277, 5.611, 18.515], [0.824, 6.738, 20.066], [0.189, 9.231, 19.564], [0.427, 1.501, 20.083], [0.478, 7.862, 23.753], [5.627, 1.586, 18.863], [2.221, 5.376, 21.997], [9.22, 9.161, 23.387], [0.421, 3.246, 16.043], [2.212, 9.736, 18.211], [0.471, 10.303, 23.812], [7.475, 5.541, 17.932], [3.948, 0.556, 18.277], [3.996, 4.136, 19.879], [2.218, 0.128, 21.993], [0.468, 1.244, 22.286], [2.219, 3.908, 23.389], [9.879, 5.869, 14.325], [5.722, 7.907, 21.797], [6.534, 9.571, 15.354], [2.076, 4.475, 18.247], [5.453, 3.237, 15.728], [7.902, 8.812, 16.207], [0.627, 9.795, 16.252], [2.607, 4.692, 11.96], [7.894, 6.175, 14.515], [9.141, 1.865, 14.426], [8.946, 2.861, 16.119], [3.893, 6.854, 20.186], [9.192, 4.341, 17.879], [0.866, 2.302, 12.973], [5.778, 4.34, 17.915], [8.724, 9.727, 17.572], [7.139, 1.98, 16.773], [8.903, 6.719, 18.942], [9.115, 8.331, 19.86], [3.18, 2.939, 14.649], [5.016, 10.393, 14.567], [5.696, 9.779, 18.085], [3.416, 1.25, 11.732], [2.723, 2.816, 12.699], [2.505, 8.571, 16.392]]}, "structure_after_r2SCAN": {"cell_angstrom": [10.5, 10.5, 29.0], "elements": "O O O O O O Si O O O O Si O Si O O O O O O Si Si O O O Si O O Si Si O O Si O O O Si Si O O O Si O Si O Si O O O O O Si Si Si O O Si Si O Si O Si O Si O O O Si O O O Si O O O Hf O O O Hf Hf Hf O O O Hf Hf O O O O O O O O O O O Hf O O Hf O Hf O Hf O O Hf Hf O O Hf O O Hf Hf Hf O O O O O Hf Hf Hf O O O O O O Hf O O O Hf Hf O O Hf Hf O O O O Zr Ga O O Zr O Zr O O O O O O O Ga O Zr O O Zr Zr", "tags": "10001101011011010100010001101011110100110100101110011000110110110010001012112222121121221212222111111221211221212112211222212111121221121112221211111111111111111111111", "positions_angstrom": [[3.783, 2.131, 16.774], [0.661, 9.747, 8.157], [6.392, 0.08, 5.892], [7.056, 6.276, 7.782], [9.284, 1.066, 11.702], [6.599, 4.376, 9.627], [3.548, 4.322, 8.404], [0.174, 10.115, 13.34], [1.014, 5.761, 5.534], [4.032, 9.454, 12.789], [6.529, 7.418, 13.342], [2.032, 4.522, 5.833], [4.564, 6.517, 11.711], [6.328, 9.362, 9.902], [0.21, 8.219, 6.039], [8.618, 2.069, 9.429], [8.786, 9.761, 6.882], [3.644, 5.377, 9.594], [6.623, 9.384, 8.306], [3.448, 2.837, 9.051], [7.683, 5.137, 8.713], [3.515, 9.982, 11.274], [4.848, 4.446, 7.434], [6.923, 8.059, 5.956], [3.56, 4.6, 5.181], [10.259, 6.392, 9.497], [4.85, 3.892, 11.489], [0.083, 6.417, 7.945], [2.135, 9.285, 8.913], [8.781, 2.547, 7.906], [6.664, 7.896, 10.662], [1.846, 5.374, 14.41], [-0.158, 9.068, 14.484], [2.728, 8.034, 8.245], [0.452, 0.403, 5.779], [3.411, 4.788, 16.222], [10.4, 6.648, 6.335], [6.131, 1.59, 6.459], [0.5, 6.926, 10.666], [0.236, 6.276, 16.362], [1.228, 3.154, 5.384], [3.47, 5.65, 14.806], [7.602, 1.926, 7.019], [0.953, 1.858, 6.345], [4.819, 4.937, 14.249], [5.069, 4.354, 5.828], [8.782, 5.784, 9.745], [4.854, 9.687, 10.391], [7.18, 2.619, 11.54], [2.431, 1.623, 6.954], [10.278, 2.245, 7.399], [10.086, 1.116, 13.07], [8.043, 1.423, 10.771], [3.51, 1.493, 8.147], [5.62, 2.829, 5.507], [5.017, 1.381, 7.613], [6.118, 6.941, 11.849], [6.432, 3.991, 11.172], [8.871, 6.285, 5.849], [3.808, 5.183, 11.163], [2.193, 9.286, 10.65], [7.275, 6.494, 6.19], [6.937, 5.375, 12.01], [0.448, 6.162, 14.743], [2.263, 4.556, 7.445], [8.531, 4.134, 7.774], [7.236, 0.061, 10.549], [10.399, 9.663, 6.711], [6.222, 5.468, 5.435], [3.064, 0.186, 8.956], [0.885, 7.764, 14.383], [7.186, 9.444, 6.771], [9.038, 1.453, 17.555], [3.584, 10.112, 23.439], [7.047, 8.917, 19.625], [0.001, 0.01, 17.925], [8.82, 2.465, 21.438], [7.08, 7.672, 23.394], [7.086, 10.114, 23.442], [5.331, 3.713, 23.022], [5.423, 3.001, 19.398], [7.083, 1.054, 21.917], [8.878, 8.462, 14.542], [7.389, 1.267, 19.675], [3.582, 2.419, 23.389], [1.991, 3.13, 16.152], [3.586, 6.299, 21.916], [8.833, -0.065, 21.628], [7.236, 4.058, 15.069], [3.58, 4.862, 23.447], [3.506, 9.29, 19.733], [1.826, 2.459, 21.437], [0.086, 4.858, 23.452], [8.828, 7.713, 21.436], [5.335, -0.064, 21.625], [7.156, 4.043, 19.531], [-0.079, 3.86, 19.602], [5.278, 1.425, 14.274], [1.704, 2.758, 19.374], [5.551, 6.573, 18.328], [2.54, 7.143, 17.64], [5.336, 8.964, 23.014], [5.329, 2.462, 21.434], [3.725, 5.438, 18.176], [7.081, 4.863, 23.451], [8.802, 2.686, 19.288], [3.582, 7.234, 15.092], [0.076, 2.416, 23.392], [8.83, 3.713, 23.026], [5.182, 8.27, 19.381], [5.335, 5.183, 21.632], [3.183, 1.375, 19.74], [7.083, 6.302, 21.922], [7.379, 6.649, 16.058], [3.45, 9.982, 15.809], [1.837, 8.961, 23.014], [0.087, 6.296, 21.919], [6.891, 0.298, 17.742], [1.49, 1.624, 17.607], [1.842, 7.708, 21.43], [7.076, 2.42, 23.394], [3.59, 7.669, 23.387], [8.834, 5.186, 21.639], [1.887, 8.092, 19.393], [3.583, 1.05, 21.914], [-0.106, 5.382, 18.178], [0.493, 6.497, 19.689], [-0.088, 9.034, 19.351], [0.055, 1.283, 19.722], [0.092, 7.667, 23.386], [5.316, 1.291, 18.546], [1.835, 5.181, 21.629], [8.834, 8.965, 23.019], [0.089, 3.259, 15.767], [1.88, 9.573, 17.878], [0.084, 10.108, 23.445], [7.124, 5.396, 17.72], [3.563, 0.403, 17.963], [3.644, 3.954, 19.546], [1.831, -0.067, 21.626], [0.082, 1.048, 21.919], [1.832, 3.712, 23.022], [9.566, 5.71, 14.042], [5.336, 7.711, 21.43], [6.574, 9.735, 15.691], [1.739, 4.331, 17.931], [5.124, 3.039, 15.445], [7.835, 8.479, 16.016], [0.372, 9.646, 15.931], [2.513, 4.574, 11.876], [7.569, 5.843, 14.146], [9.073, 1.467, 14.292], [8.668, 2.664, 15.79], [3.52, 6.67, 19.85], [8.766, 4.129, 17.54], [0.801, 2.15, 12.936], [5.456, 4.161, 17.57], [8.578, 9.338, 17.53], [6.775, 1.905, 16.506], [8.553, 6.526, 18.667], [8.728, 8.243, 19.417], [3.08, 2.865, 14.455], [4.961, 10.029, 14.433], [5.181, 9.546, 17.809], [3.312, 1.094, 11.596], [2.639, 2.667, 12.502], [2.24, 8.421, 16.061]]}, "run_times": ["melt and quench of 2 cells with the learned potential PET-MAD, 64 runs (167 atoms): 3,161 to 8,061 s each on 4 vCPUs (AMD EPYC).", "r²SCAN relaxation, 128 runs (167 atoms): 102 to 1,540 s each on 16 vCPUs (AMD EPYC, Intel Xeon).", "HSE06 single point, 4 runs (167 atoms): 429 to 644 s each on 16 vCPUs (AMD EPYC)."]}